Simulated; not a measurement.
{"formula": "Cu2P2O7", "space_group": "C2/c", "property": "vacancy", "of": {"defect": "O vacancy", "site": ["O", "8f", 0.164, 0.3509, 0.121], "charge": 0}, "method": {"name": "r²SCAN supercell, relaxed in a fixed cell", "program": "dft", "known_error": "In 25 pure metals the vacancy's energy was 0.3 eV from the measured one on average and up to 1.1 eV off, and O's in twelve oxides 0.8 eV and up to 1.9; no alloy or metallic compound was checked, and of magnetic compounds only two oxides, whose O vacancies were 0.3 and 0.9 eV too high."}, "notes": ["It is in an antiferromagnetic supercell of 132 atoms that repeats every 10.7 Å.", "In the compound the chemical potential of O is at most its element's, and wherever it is lower, the vacancy costs less by as much.", "Only the neutral defect was calculated, though in a crystal with a gap a charged one may cost less.", "An element's sites are numbered in the order in which the structure lists them.", "The remaining notes are on the crystal's structure and ground state.", "r²SCAN can choose the wrong magnetic order, or give one to a crystal that really has none."], "caution": "The crystal's structure or ground state is in some doubt; see the notes after the results.", "values": {"formation_energy_with_its_atom_put_in_its_element_eV": 4.06, "the_same_with_no_atom_moved_eV": 4.46, "element_as": "O₂ molecules", "change_of_net_moment_muB": 0.0}, "structure": {"cell": {"a": 7.034, "b": 8.111, "c": 9.225, "beta": 110.72}, "sites": [["Cu", "8f", 0.0244, 0.1867, 0.4915], ["P", "8f", 0.1925, 0.4887, 0.7067], ["O", "4e", 0, 0.5599, 0.25], ["O", "8f", 0.1277, 0.0009, 0.137], ["O", "8f", 0.164, 0.3509, 0.121], ["O", "8f", 0.2229, 0.3432, 0.6134]], "relaxed_in": "r²SCAN", "starting_structure": "a measured one from the Crystallography Open Database"}, "ground_state": {"method": "r²SCAN", "program": "dft", "energy_above_hull_meV_per_atom": 0, "magnetic_order": "antiferromagnetic"}, "notes_on_the_results": {"notes": ["Of the sites that DFT relaxed, the cheapest is O3.", "Relaxing moves the nearest atom, P, by 0.23 Å inwards. The distances that shorten by 0.4 Å or more, to under 3.6 Å, are 1 Cu–P from 3.26 to 2.62 Å, 1 Cu–O from 4.16 to 3.49 Å and 1 O–O from 4.00 to 3.48 Å.", "The crystal's gap in r²SCAN is 1.61 eV, and the vacancy leaves no level deep in it, and no free electrons or holes. Its empty levels lie down to about 0.1 eV under the conduction band, and its filled levels lie up to about 0.2 eV above the valence band, so any electrons that it frees lie there or lower.", "A learned potential (PET-OMat) gave DFT its first guesses, and found no other low minimum by pushing the atoms around this vacancy. From the undistorted crystal, DFT reached the same energy. Also relaxed: O4, 0.05 eV higher (its largest move is Cu's 0.40 Å and its shortest new contact is Cu–P at 2.53 Å); O1, 0.08 eV higher (its largest move is O's 0.49 Å and its shortest new contact is P–P at 2.29 Å); O2, 0.60 eV higher (its largest move is Cu's 0.38 Å, its shortest new contact is Cu–P at 2.65 Å and its highest filled level lies about 0.4 eV above the valence band).", "The remaining notes are on the crystal's structure and ground state.", "Without a U, the gap in r²SCAN of a compound with moments on an open d shell can be several times too narrow."]}, "run_times": {"this_property": ["The learned potential PET-OMat, relaxations of a supercell with a vacancy (131 atoms, 4 defect positions): 5.4 min on 16 vCPUs (AMD EPYC).", "r²SCAN relaxation in a fixed cell, 9 runs (8 k-points, spin-polarised): from 2.7 min (131 atoms, 6 steps) to 4.6 min (131 atoms, 11 steps) on 16 vCPUs (AMD EPYC), summing to 29 min.", "r²SCAN single point, 9 runs (spin-polarised): from 15 s (44 atoms, 24 k-points) to 3.3 min (131 atoms, 8 k-points) on 16 vCPUs, summing to 16 min.", "Together these used 13 vCPU-hours.", "Its runs, timed or not, include those on the perfect crystal, but not any shared ones behind its element's energy."]}}